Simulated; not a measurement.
{"series": "Ions by the loss of H from VHₙ, in the gas", "what_changes": "the number of H ligands, n", "about": "These values are gathered from the members' own records, and the series may have further members that aren't given here. A pair of members is compared in the methods that have both. The methods disagree on it if two put it in opposite orders, each by more than any stated margin, and it's otherwise too close to tell if one is within that margin. Signs are counted likewise. A percentage is null where the mean size is within the margin. Agreement between methods doesn't show that they're right.", "quantities": [{"quantity": "the threshold at 0 K of dissociative attachment, with the electron on what is lost, in eV", "methods_and_checks": ["A threshold is the least energy that an electron has to bring for the parts at rest, with no barrier or resonance calculated, and a negative one means that the step gives out energy. Single points in PySCF, in a triple-zeta basis with diffuse functions (quadruple zeta for CCSD(T)), on ωB97X-D3(BJ) structures, with a shared spin–orbit shift and, unless the value is vertical, zero-point energy. A member may never have been made. Each ion has the lowest form that any start reached. Other isomers weren't searched for, and may lie lower. Thresholds of attachment aren't checked against measurements."], "members": [{"member": "e⁻ + VH → V + H⁻", "note": "The methods disagree on the spin of V: the sextet is lower in PBE0-D3(BJ) and r²SCAN-D4, by up to 0.53 eV. The relaxed V is taken as the quartet in every method.", "ωB97M-V": 1.73, "PBE0-D3(BJ)": 2.25, "r²SCAN-D4": 2.38, "B2GP-PLYP-D3(BJ)": 1.78, "CCSD(T)": 1.63}, {"member": "e⁻ + VH2 → VH + H⁻", "ωB97M-V": 1.78, "PBE0-D3(BJ)": 1.74, "r²SCAN-D4": 1.72, "B2GP-PLYP-D3(BJ)": 1.92, "CCSD(T)": 1.82}, {"member": "e⁻ + VH3 → VH2 + H⁻", "ωB97M-V": 1.44, "PBE0-D3(BJ)": 1.54, "r²SCAN-D4": 1.63, "B2GP-PLYP-D3(BJ)": 1.62, "CCSD(T)": 1.58}, {"member": "e⁻ + VH4 → VH3 + H⁻", "ωB97M-V": 0.86, "PBE0-D3(BJ)": 0.98, "r²SCAN-D4": 1.12, "B2GP-PLYP-D3(BJ)": 1.11, "CCSD(T)": 1.07}], "agreement": {"margin": 0.05, "all methods": {"on_each_member's_sign": {"agree": 4, "disagree": 0}, "on_each_pair's_order": {"agree": 4, "disagree": 1, "too_close_to_tell": 1}}, "PBE0-D3(BJ) against ωB97M-V": {"on_each_member's_sign": {"agree": 4, "disagree": 0}, "on_each_pair's_order": {"agree": 5, "disagree": 0, "too_close_to_tell": 1}, "mean_difference": 0.175, "mean_absolute_difference_as_percent_of_the_mean_size": 13.4, "mean_absolute_difference_in_changes_between_members_as_percent_of_their_mean_size": 55.7}, "r²SCAN-D4 against ωB97M-V": {"on_each_member's_sign": {"agree": 4, "disagree": 0}, "on_each_pair's_order": {"agree": 5, "disagree": 0, "too_close_to_tell": 1}, "mean_difference": 0.26, "mean_absolute_difference_as_percent_of_the_mean_size": 20.0, "mean_absolute_difference_in_changes_between_members_as_percent_of_their_mean_size": 72.1}, "B2GP-PLYP-D3(BJ) against ωB97M-V": {"on_each_member's_sign": {"agree": 4, "disagree": 0}, "on_each_pair's_order": {"agree": 5, "disagree": 0, "too_close_to_tell": 1}, "mean_difference": 0.155, "mean_absolute_difference_as_percent_of_the_mean_size": 10.7, "mean_absolute_difference_in_changes_between_members_as_percent_of_their_mean_size": 21.0}, "CCSD(T) against ωB97M-V": {"on_each_member's_sign": {"agree": 4, "disagree": 0}, "on_each_pair's_order": {"agree": 4, "disagree": 0, "too_close_to_tell": 2}, "mean_difference": 0.0725, "mean_absolute_difference_as_percent_of_the_mean_size": 8.4, "mean_absolute_difference_in_changes_between_members_as_percent_of_their_mean_size": 33.8}}}, {"quantity": "the threshold at 0 K of dissociative ionisation, in eV", "methods_and_checks": ["A threshold is the least energy that an electron has to bring for the parts at rest, with no barrier or resonance calculated, and a negative one means that the step gives out energy. Single points in PySCF, in a triple-zeta basis with diffuse functions (quadruple zeta for CCSD(T)), on ωB97X-D3(BJ) structures, with a shared spin–orbit shift and, unless the value is vertical, zero-point energy. A member may never have been made. Each ion has the lowest form that any start reached. Other isomers weren't searched for, and may lie lower. The check that follows covers only the members that are marked as within it. On 16 measured thresholds of dissociative ionisation (of halomethanes, three hydrides and three carbonyls), ωB97M-V is off by a mean of 0.25 eV (2.1%), which passes the limit of 3% that was set beforehand, as do its trends."], "members": [{"member": "e⁻ + VH → V⁺ + H + 2 e⁻", "ωB97M-V": 9.11, "PBE0-D3(BJ)": 9.2, "r²SCAN-D4": 9.44, "B2GP-PLYP-D3(BJ)": 8.96, "CCSD(T)": 9.21}, {"member": "e⁻ + VH2 → VH⁺ + H + 2 e⁻", "ωB97M-V": 9.48, "PBE0-D3(BJ)": 9.45, "r²SCAN-D4": 9.65, "B2GP-PLYP-D3(BJ)": 9.32, "CCSD(T)": 9.5}, {"member": "e⁻ + VH3 → VH2⁺ (rearranged) + H + 2 e⁻", "note": "VH2⁺ has 1 new H–H contact at a bonding distance (0.77 Å). So this value isn't comparable with an intact ion's. In B2GP-PLYP-D3(BJ), VH2⁺ slid away from the electronic state that it started in.", "ωB97M-V": 9.02, "PBE0-D3(BJ)": 8.88, "r²SCAN-D4": 9.25, "B2GP-PLYP-D3(BJ)": 8.75, "CCSD(T)": 9.18}, {"member": "e⁻ + VH4 → VH3⁺ (rearranged) + H + 2 e⁻", "note": "VH3⁺ has 1 new H–H contact at a bonding distance (0.77 Å). So this value isn't comparable with an intact ion's.", "ωB97M-V": 8.49, "PBE0-D3(BJ)": 8.41, "r²SCAN-D4": 8.87, "B2GP-PLYP-D3(BJ)": 8.33, "CCSD(T)": 8.71}], "agreement": {"margin": 0.05, "all methods": {"on_each_member's_sign": {"agree": 4, "disagree": 0}, "on_each_pair's_order": {"agree": 5, "disagree": 0, "too_close_to_tell": 1}}, "PBE0-D3(BJ) against ωB97M-V": {"on_each_member's_sign": {"agree": 4, "disagree": 0}, "on_each_pair's_order": {"agree": 6, "disagree": 0}, "mean_difference": -0.04, "mean_absolute_difference_as_percent_of_the_mean_size": 0.9, "mean_absolute_difference_in_changes_between_members_as_percent_of_their_mean_size": 24.2}, "r²SCAN-D4 against ωB97M-V": {"on_each_member's_sign": {"agree": 4, "disagree": 0}, "on_each_pair's_order": {"agree": 6, "disagree": 0}, "mean_difference": 0.277, "mean_absolute_difference_as_percent_of_the_mean_size": 3.1, "mean_absolute_difference_in_changes_between_members_as_percent_of_their_mean_size": 23.9}, "B2GP-PLYP-D3(BJ) against ωB97M-V": {"on_each_member's_sign": {"agree": 4, "disagree": 0}, "on_each_pair's_order": {"agree": 6, "disagree": 0}, "mean_difference": -0.185, "mean_absolute_difference_as_percent_of_the_mean_size": 2.0, "mean_absolute_difference_in_changes_between_members_as_percent_of_their_mean_size": 11.8}, "CCSD(T) against ωB97M-V": {"on_each_member's_sign": {"agree": 4, "disagree": 0}, "on_each_pair's_order": {"agree": 5, "disagree": 0, "too_close_to_tell": 1}, "mean_difference": 0.125, "mean_absolute_difference_as_percent_of_the_mean_size": 1.4, "mean_absolute_difference_in_changes_between_members_as_percent_of_their_mean_size": 21.6}}}, {"quantity": "the threshold at 0 K of dissociative attachment, with the electron on what remains, in eV", "methods_and_checks": ["A threshold is the least energy that an electron has to bring for the parts at rest, with no barrier or resonance calculated, and a negative one means that the step gives out energy. Single points in PySCF, in a triple-zeta basis with diffuse functions (quadruple zeta for CCSD(T)), on ωB97X-D3(BJ) structures, with a shared spin–orbit shift and, unless the value is vertical, zero-point energy. A member may never have been made. Each ion has the lowest form that any start reached. Other isomers weren't searched for, and may lie lower. Thresholds of attachment aren't checked against measurements."], "members": [{"member": "e⁻ + VH → V⁻ + H", "ωB97M-V": 2.04, "PBE0-D3(BJ)": 2.04, "r²SCAN-D4": 2.15, "B2GP-PLYP-D3(BJ)": 1.96, "CCSD(T)": 1.98}, {"member": "e⁻ + VH2 → VH⁻ + H", "ωB97M-V": 1.98, "PBE0-D3(BJ)": 1.87, "r²SCAN-D4": 1.96, "B2GP-PLYP-D3(BJ)": 1.91, "CCSD(T)": 1.85}, {"member": "e⁻ + VH3 → VH2⁻ + H", "ωB97M-V": 1.5, "PBE0-D3(BJ)": 1.34, "r²SCAN-D4": 1.55, "B2GP-PLYP-D3(BJ)": 1.46, "CCSD(T)": 1.59}, {"member": "e⁻ + VH4 → VH3⁻ + H", "ωB97M-V": 0.09, "PBE0-D3(BJ)": 0.06, "r²SCAN-D4": 0.38, "B2GP-PLYP-D3(BJ)": 0.19, "CCSD(T)": 0.31}], "agreement": {"margin": 0.05, "all methods": {"on_each_member's_sign": {"agree": 4, "disagree": 0}, "on_each_pair's_order": {"agree": 5, "disagree": 0, "too_close_to_tell": 1}}, "PBE0-D3(BJ) against ωB97M-V": {"on_each_member's_sign": {"agree": 4, "disagree": 0}, "on_each_pair's_order": {"agree": 6, "disagree": 0}, "mean_difference": -0.075, "mean_absolute_difference_as_percent_of_the_mean_size": 5.3, "mean_absolute_difference_in_changes_between_members_as_percent_of_their_mean_size": 8.8}, "r²SCAN-D4 against ωB97M-V": {"on_each_member's_sign": {"agree": 4, "disagree": 0}, "on_each_pair's_order": {"agree": 6, "disagree": 0}, "mean_difference": 0.107, "mean_absolute_difference_as_percent_of_the_mean_size": 8.4, "mean_absolute_difference_in_changes_between_members_as_percent_of_their_mean_size": 15.6}, "B2GP-PLYP-D3(BJ) against ωB97M-V": {"on_each_member's_sign": {"agree": 4, "disagree": 0}, "on_each_pair's_order": {"agree": 5, "disagree": 0, "too_close_to_tell": 1}, "mean_difference": -0.0225, "mean_absolute_difference_as_percent_of_the_mean_size": 5.2, "mean_absolute_difference_in_changes_between_members_as_percent_of_their_mean_size": 9.0}, "CCSD(T) against ωB97M-V": {"on_each_member's_sign": {"agree": 4, "disagree": 0}, "on_each_pair's_order": {"agree": 6, "disagree": 0}, "mean_difference": 0.03, "mean_absolute_difference_as_percent_of_the_mean_size": 8.9, "mean_absolute_difference_in_changes_between_members_as_percent_of_their_mean_size": 19.0}}}]}